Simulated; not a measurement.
{"formula": "HfCoCuSn", "space_group": "F-43m", "property": "effective masses", "method": {"name": "r²SCAN without spin–orbit coupling or phonons, as the bare bands' conductivity masses, averaged over each edge's carriers at 300 K", "program": "The DFT code and BoltzTraP2 26.3.1", "known_error": "Our tests don't cover masses that fail their checks, or that are from a gap under 0.1 eV."}, "notes": ["The remaining notes are on the crystal's structure and ground state.", "r²SCAN puts the magnetic metals Cr, Fe and Co too low in energy beside many of their compounds, so one that has been made can seem unstable, most of all where that element is among its competing phases.", "r²SCAN can choose the wrong magnetic order, or give one to a crystal that really has none."], "caution": "Some of these results are doubtful; see the notes after them.", "structure": {"cell": {"a": 6.27}, "sites": [["Hf", "4a", 0, 0, 0], ["Co", "4c", 0.25, 0.25, 0.25], ["Cu", "4d", 0.75, 0.75, 0.75], ["Sn", "4b", 0.5, 0.5, 0.5]], "relaxed_in": "r²SCAN", "starting_structure": "a calculated one from the Open Quantum Materials Database"}, "values": {"electron_mass_mₑ": null, "hole_mass_mₑ": null}, "ground_state": {"method": "r²SCAN", "program": "dft", "energy_above_hull_meV_per_atom": 110, "magnetic_order": "antiferromagnetic"}, "notes_on_the_results": {"notes": ["Carrier masses, by BoltzTraP2 on the DFT code's bands in r²SCAN without spin–orbit coupling, whose gap is 0.06 eV. They are averaged over the carriers in all of a band edge's valleys at 300 K, with one relaxation time, and over magnetic domains. The figures in these notes are only a guide, and aren't given as values.", "Electrons: 0.37 mₑ in all directions. Their density-of-states mass, with all bands and valleys, is 0.99 mₑ. At the edge's own wavevector, the next band of its spin lies 0.76 eV higher. Among the states within 0.1 eV of the edge, that vertical distance falls to about 0.70 eV.", "Holes: 1.49 mₑ in all directions. Their density-of-states mass, with all bands and valleys, is 3.78 mₑ. At the edge's own wavevector, the next band of its spin lies 0.74 eV lower. Among the states within 0.1 eV of the edge, that vertical distance falls to about 0.48 eV.", "The magnetic cell is twice as large as the crystal's primitive cell. That folds the bands, so the next band can be the same one, brought from another wavevector.", "With a gap under 0.1 eV the masses are unsure, since a slight error in the levels could close it, or change a light mass greatly.", "The remaining notes are on the crystal's structure and ground state.", "In its magnetic order, a distortion strains the crystal by up to 0.2% and shifts atoms by up to 0.01 Å, which is averaged out in the structure that is given.", "Calculated moments can open a gap as narrow as this crystal's in one that is really a metal, as r²SCAN's do in TaSe₂, though a real gap may also be wider."]}, "run_times": {"this_property": ["r²SCAN single point with band energies (8 atoms, 338 k-points, bands at 58 k-points, spin-polarised): 29 s on 4 vCPUs (AMD EPYC).", "r²SCAN single point with band energies, 5 runs (8 atoms, 338 k-points, spin-polarised): from 22 s (bands at 228 k-points) to 41 s (bands at 320 k-points) on 16 vCPUs (AMD EPYC), summing to 2.5 min.", "BoltzTraP2, band interpolation and Boltzmann transport (8 atoms, 6 bands, 793 irreducible k-points): 56 s on 4 vCPUs (AMD EPYC).", "Together these used 45 vCPU-minutes."]}}